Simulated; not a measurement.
{"formula": "SrAl2SnS6", "space_group": "C2/c", "property": "band gap under pressure", "method": {"name": "r²SCAN+rVV10, from cells of slightly less and more volume with the shape and atoms relaxed, at 0 K", "program": "dft", "known_error": "In our tests of r²SCAN on nine mostly stiff crystals without moments, the gap's dE/d ln V was on average 1.0 eV from the measured one and its dE/dP 7 meV per GPa, though a soft crystal's error per GPa can be many times that."}, "notes": ["The slopes leave out spin–orbit coupling, which can change them.", "The remaining notes are on the crystal's structure and ground state.", "The gap in r²SCAN+rVV10 is typically 20 to 30% too narrow, by our tests."], "caution": "Some of these results are doubtful; see the notes after them.", "values": {"gap_slope_with_pressure_meV_per_GPa": 22.7, "gap_slope_with_log_volume_eV": -1.27, "least_direct_gap_slope_with_log_volume_eV": -0.76, "hydrostatic_bulk_modulus_GPa": 56.1}, "structure": {"cell": {"a": 12.603, "b": 10.926, "c": 6.844, "beta": 107.04}, "sites": [["Sr", "4e", 0, 0.1713, 0.25], ["Al", "8f", 0.2078, 0.0922, 0.7697], ["Sn", "4e", 0, 0.6014, 0.25], ["S", "8f", 0.1039, 0.4078, 0.1369], ["S", "8f", 0.1442, 0.2774, 0.6475], ["S", "8f", 0.134, 0.0401, 0.0136]], "relaxed_in": "r²SCAN+rVV10", "starting_structure": "a calculated one from the Alexandria database"}, "ground_state": {"method": "r²SCAN+rVV10", "program": "dft", "energy_above_hull_meV_per_atom": 64, "band_gap_eV": 1.12, "band_gap_with_spin_orbit_eV": 1.13, "magnetic_order": "none"}, "notes_on_the_results": {"notes": ["With 2% less and more volume (steps of 0.02 in ln V), and the shape and atoms relaxed, the pressure changes by +1.17 and −1.08 GPa, which is a bulk modulus of 56.1 GPa. Each 1% of volume changes a by 0.31%, b by 0.43% and c by 0.28%, and the angles too.", "The r²SCAN+rVV10 gap changes by +24 meV when squeezed and by −27 meV when stretched, so dE/d ln V is −1.27 eV and dE/dP is 22.7 meV per GPa.", "The least direct gap changes by +12 meV when squeezed and by −18 meV when stretched, so its dE/d ln V is −0.76 eV and its dE/dP is 13.6 meV per GPa.", "A slope of under 1 eV in the volume is within the method's error, so even its sign is unsure.", "The remaining notes are on the crystal's structure and ground state.", "The crystal's relaxation moved far from the starting structure."]}, "run_times": {"this_property": ["r²SCAN+rVV10 relaxation in a fixed cell, 7 runs (20 atoms, 90 k-points): from 20 s (3 steps) to 41 s (5 steps) on 16 vCPUs (Intel Xeon), summing to 3.7 min.", "r²SCAN+rVV10 single point with band energies, 3 runs (20 atoms, bands at 51 k-points): from 13 s (24 k-points) to 20 s (30 k-points) on 16 vCPUs (Intel Xeon), summing to 53 s.", "Together these used 73 vCPU-minutes."]}}